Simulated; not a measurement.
{"formula": "Ni5PdGa2", "space_group": "Pbam", "property": "electric field gradients and quadrupole couplings", "method": {"name": "r²SCAN", "program": "our DFT code", "known_error": "In our tests on 74 crystals, none a known magnet or with a U, 83 quadrupole couplings lay typically 10% from the measured ones, but small ones can be far off, and in four salts with nearly degenerate d orbitals Fe's Mössbauer splittings were mostly 1.6 to 3 times too large."}, "notes": ["The gradients are for atoms at rest. Vzz is the tensor's principal value of largest size. A coupling is the size of eQVzz/h, for the isotope's tabulated quadrupole moment Q (Stone, IAEA, INDC(NDS)-0833, 2021). A site's number counts its element's sites in the structure's order.", "The gradient at Pd is what is left of large parts that cancel. In our repeats of gradients over 0.3 × 10²¹ V/m² that passed our other checks, our DFT code's and VASP's sizes differed by over a quarter at 3 of 36 sites of Pd and 12 of 55 of Pt.", "The gradients are those of the magnetic state, whose order, uneven filling of the orbitals or slight distortion can give a site a gradient or an asymmetry that the structure's symmetry forbids. Where it makes a site's atoms differ, the largest is given. An NQR line leaves out the hyperfine field of that order, which would split it.", "The remaining notes are on the crystal's structure and ground state.", "r²SCAN can give a metal moments that are too large, or that the real one lacks, and can choose the wrong order."], "caution": "Some of these results are doubtful; see the notes after them.", "values": {"sites": {"Ni1": {"Vzz_1e21_V_per_m2": -1.98, "asymmetry": 0.04, "isotope": "61Ni", "quadrupole_coupling_size_MHz": 7.76, "highest_NQR_line_MHz": 3.88}, "Ni2": {"Vzz_1e21_V_per_m2": -1.65, "asymmetry": 0.35, "isotope": "61Ni", "quadrupole_coupling_size_MHz": 6.46, "highest_NQR_line_MHz": 3.29}, "Ni3": {"Vzz_1e21_V_per_m2": -1.48, "asymmetry": 0.42, "isotope": "61Ni", "quadrupole_coupling_size_MHz": 5.79, "highest_NQR_line_MHz": 2.98}, "Pd": {"Vzz_1e21_V_per_m2": -7.23, "asymmetry": 0.22, "isotope": "105Pd", "quadrupole_coupling_size_MHz": 115, "highest_NQR_line_MHz": 34.3}, "Ga": {"Vzz_1e21_V_per_m2": 0.68, "asymmetry": 0.79, "Vzz_axis": "at 48° to its shortest bond (to Ni)", "isotope": "69Ga", "quadrupole_coupling_size_MHz": 2.81, "highest_NQR_line_MHz": 1.54}}}, "structure": {"cell": {"a": 5.125, "b": 10.227, "c": 3.58}, "sites": [["Ni", "2a", 0, 0, 0], ["Ni", "4g", 0.0066, 0.2456, 0], ["Ni", "4h", 0.2392, 0.8698, 0.5], ["Pd", "2c", 0, 0.5, 0], ["Ga", "4h", 0.2464, 0.1281, 0.5]], "relaxed_in": "r²SCAN", "starting_structure": "a calculated one from the Alexandria database"}, "ground_state": {"method": "r²SCAN", "program": "our DFT code", "energy_above_hull_meV_per_atom": 47, "magnetic_order": "ferromagnetic"}, "notes_on_the_results": {"notes": ["By Löwdin's projections, Ga's p orbital along the axis of Vzz holds 0.85 electrons, and the two across it 0.84 each on average. These counts move charge from anions to cations, so they compare only between sites with like neighbours, and to about 0.03 electron. In our tests an imbalance of under 0.2 electron followed the gradient poorly.", "The gradient at Ni1, Ni2 and Ni3 is less sure than the known error says. In our repeats of gradients over 0.3 × 10²¹ V/m² that passed our other checks, our DFT code's and VASP's sizes differed by over a quarter at 17 of 48 sites of Ni and 12 of 44 of Ir, against 4% of all others.", "At Ni1, Ni2, Ni3 and Pd, a coarser mesh of k-points may change the gradient by up to a quarter, or by 0.04 × 10²¹ V/m² where it is small."]}, "run_times": {"this_property": ["Our DFT code, r²SCAN single point with electric field gradients, 2 runs (16 atoms, spin-polarised): 52 s (480 k-points) and 88 s (1,000 k-points) on 16 vCPUs (AMD EPYC).", "Our DFT code, r²SCAN single point (16 atoms, 512 k-points, spin-polarised): 92 s on 16 vCPUs (AMD EPYC).", "Together these used 62 vCPU-minutes."]}}